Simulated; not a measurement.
{"formula": "MnNb3Se6", "space_group": "P6_322", "property": "magnetic moments under pressure", "method": {"name": "r²SCAN, from cells of slightly less and more volume with the shape and atoms relaxed, at 0 K", "program": "dft", "known_error": "In our tests of r²SCAN on three strongly magnetic metals, the net moment's fall with pressure was within 12% of the measured one in two of them, but three times too small in YFe₂, and in 29 crystals whose d ln m/d ln V was 1 or more, another meta-GGA found no magnetic order in half, and typically differed by a factor of two in the rest."}, "notes": ["The remaining notes are on the crystal's structure and ground state.", "Without a U, r²SCAN can turn an insulating sulfide or selenide with moments into a metal, as r²SCAN did GaV₄S₈ in our tests, though most such metals had no gap in HSE06 either.", "r²SCAN can give a metal moments that are too large, or that the real one lacks, and can choose the wrong order."], "structure": {"cell": {"a": 6.076, "c": 13.158}, "sites": [["Mn", "2c", "1/3", "2/3", 0.25], ["Nb", "2a", 0, 0, 0], ["Nb", "4f", "1/3", "2/3", 0.0008], ["Se", "12i", 0.006, 0.3337, 0.8744]], "relaxed_in": "r²SCAN", "starting_structure": "a calculated one from the Materials Cloud three-dimensional crystals database, as copied in the data set Massive Atomic Diversity"}, "values": {"log_moment_slope_with_log_volume": 0.32, "hydrostatic_bulk_modulus_GPa": 61.9}, "ground_state": {"method": "r²SCAN", "program": "dft", "energy_above_hull_meV_per_atom": 0, "magnetic_order": "ferromagnetic"}, "notes_on_the_results": {"notes": ["With 2% less and more volume (steps of 0.02 in ln V), and the shape and atoms relaxed, in the same magnetic order, the pressure changes by +1.30 and −1.18 GPa, which is a bulk modulus of 61.9 GPa. Each 1% of volume changes a by 0.21% and c by 0.57%.", "The integral of the spin density's size, which is 0.51 μB per atom, changes by −0.66% when squeezed and by +0.61% when stretched, so d ln m/d ln V is 0.32. The net moment changes by −0.020 and +0.017 μB per formula unit."]}, "run_times": {"this_property": ["r²SCAN relaxation in a fixed cell, 6 runs (20 atoms, 240 k-points, spin-polarised): from 2.6 min (3 steps) to 9.1 min (4 steps) on 16 vCPUs (AMD EPYC), summing to 28 min."]}}